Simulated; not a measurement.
{"formula": "ThC2", "space_group": "C2/c", "property": "relaxed structure and ground state", "method": {"name": "r²SCANh", "program": "dft", "in_general": "The crystal is relaxed with density functional theory in a plane-wave PAW code, using r²SCANh, a hybrid of r²SCAN with a tenth of exact exchange, with spin. DFT starts from a learned potential's guess (PET-MAD or PET-OMat) where that lies near the starting structure, and from the starting structure too where the guess goes far. A few collinear magnetic orders are tried wherever a moment survives, and the relaxation keeps the starting symmetry unless such an order lowers it. All this is at 0 K, for perfectly ordered crystals, without zero-point energy, spin–orbit coupling, a Hubbard U or long-range dispersion forces. Here r²SCAN relaxes each crystal first and searches its magnetic orders. r²SCANh then relaxes it again on a coarser k-mesh, and its energy is corrected to the usual mesh by the change that r²SCAN shows between the two. That leaves an error of about 2 meV per atom in an insulator, and up to 20 in a metal. Where both functionals give a crystal no moments and a gap of over 0.15 eV, and r²SCAN shows that the coarser mesh displaces its structure, that is corrected in the same way."}, "notes": ["Thorium has no stable isotope, so this crystal is radioactive.", "r²SCANh began from r²SCAN's result, and ran on a coarser k-mesh. Its energy is corrected to the usual mesh by the change that r²SCAN shows between the two, which in a metal leaves it uncertain by 5 to 20 meV per atom."], "structure": {"cell": {"a": 6.774, "b": 4.2, "c": 6.76, "beta": 102.78}, "sites": [["Th", "4e", 0, 0.2118, 0.25], ["C", "8f", 0.1987, 0.3663, 0.9469]], "relaxed_in": "r²SCANh", "starting_structure": "a calculated one from the Materials Project", "before_relaxation": {"space_group": "C2/c", "cell": {"a": 6.728, "b": 4.269, "c": 6.728, "beta": 103.74}, "sites": [["Th", "4e", 0, 0.2111, 0.25], ["C", "8f", 0.1994, 0.3677, 0.9469]]}}, "values": {"volume_Å3_per_atom": 15.63, "density_g_per_cm3": 9.07, "formation_energy_eV_per_atom": -0.396, "band_gap_eV": 0.0, "magnetic_order": "none"}, "notes_on_the_results": {"notes": ["Relaxed ThC₂: space group C2/c, 6 atoms in the primitive cell, 15.63 Å³ per atom, 9.07 g/cm³", "Neighbours: Th has 10 C at 2.44 to 2.95 Å and 6 Th (2 at 3.82 and 4 at 3.99 Å). C has 1 C at 1.32 Å and 5 Th at 2.44 to 2.95 Å.", "Formation energy: −0.396 eV per atom, from fcc Th (space group Fm-3m) and graphite (space group P6_3/mmc).", "Magnetism: no moments. No lower state with moments came from a search in r²SCAN.", "r²SCAN had relaxed the crystal to 15.67 Å³ per atom.", "Band gap (r²SCANh): none, so it is a metal."]}, "run_times": {"this_calculation": ["r²SCAN single point, 7 runs (6 atoms): from 4 s (147 k-points) to 11 s (1,014 k-points) on 4 vCPUs (AMD EPYC), summing to 59 s.", "r²SCAN relaxation, 2 runs (6 atoms, 6 steps): 6 s (486 k-points) and 11 s (1,014 k-points) on 16 vCPUs (AMD EPYC).", "r²SCANh relaxation (6 atoms, 147 k-points, 6 steps): 2.0 min on 16 vCPUs (AMD EPYC).", "Together these used 40 vCPU-minutes."]}}